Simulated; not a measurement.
{"formula": "Ca2Mg3Au9", "space_group": "C222", "property": "electric field gradients and quadrupole couplings", "method": {"name": "r²SCAN", "program": "dft", "known_error": "These runs use's own PAW data, which differ from the ground state's."}, "notes": ["The gradients are for atoms at rest. Vzz is the tensor's principal value of largest size. A coupling is the size of eQVzz/h, for the isotope's tabulated quadrupole moment Q (Stone, IAEA, INDC(NDS)-0833, 2021). A site's number counts its element's sites in the structure's order.", "Spin–orbit coupling is left out, which can move the gradients at and beside Au. In our tests it moved some heavy elements' by next to nothing, and Bi's in Bi₂Se₃ by over half."], "caution": "Some of these results are doubtful; see the notes after them.", "values": {"sites": {"Ca": {"Vzz_1e21_V_per_m2": 1.12, "asymmetry": 0.03, "isotope": "43Ca", "quadrupole_coupling_size_MHz": 1.11, "highest_NQR_line_MHz": 0.237}, "Mg1": {"Vzz_1e21_V_per_m2": 0.19, "asymmetry": 0.02, "isotope": "25Mg", "quadrupole_coupling_size_MHz": 0.898, "highest_NQR_line_MHz": 0.269}, "Mg2": {"Vzz_1e21_V_per_m2": 0.37, "asymmetry": 0.44, "isotope": "25Mg", "quadrupole_coupling_size_MHz": 1.78, "highest_NQR_line_MHz": 0.514}, "Mg3": {"Vzz_1e21_V_per_m2": -1.18, "asymmetry": 0.12, "isotope": "25Mg", "quadrupole_coupling_size_MHz": 5.67, "highest_NQR_line_MHz": 1.7}, "Au1": {"Vzz_1e21_V_per_m2": -4.84, "asymmetry": 0.2, "Vzz_axis": "along b", "isotope": "197Au", "quadrupole_coupling_size_MHz": 64.0, "highest_NQR_line_MHz": 32.2}, "Au2": {"Vzz_1e21_V_per_m2": 12.7, "asymmetry": 0.07, "Vzz_axis": "along c (towards a neighbouring Ca)", "isotope": "197Au", "quadrupole_coupling_size_MHz": 168, "highest_NQR_line_MHz": 84.1}, "Au3": {"Vzz_1e21_V_per_m2": -16.8, "asymmetry": 0.82, "Vzz_axis": "towards a neighbouring Au", "isotope": "197Au", "quadrupole_coupling_size_MHz": 222, "highest_NQR_line_MHz": 123}, "Au4": {"Vzz_1e21_V_per_m2": 14.7, "asymmetry": 0.47, "Vzz_axis": "along b (towards a neighbouring Ca)", "isotope": "197Au", "quadrupole_coupling_size_MHz": 194, "highest_NQR_line_MHz": 101}}}, "structure": {"cell": {"a": 5.486, "b": 9.955, "c": 9.975}, "sites": [["Ca", "4k", 0.25, 0.25, 0.746], ["Mg", "2a", 0, 0, 0], ["Mg", "2b", 0, 0.5, 0], ["Mg", "2c", 0.5, 0, 0.5], ["Au", "2d", 0, 0, 0.5], ["Au", "4k", 0.25, 0.25, 0.0457], ["Au", "4k", 0.25, 0.25, 0.4455], ["Au", "8l", 0.2484, 0.45, 0.2444]], "relaxed_in": "r²SCAN", "starting_structure": "a calculated one, made by putting other elements into a structure from the Materials Project or the Crystallography Open Database and relaxing it with the learned potential PET-OMat"}, "ground_state": {"method": "r²SCAN", "program": "dft", "energy_above_hull_meV_per_atom": 0, "magnetic_order": "none"}, "notes_on_the_results": {"notes": ["At Au2, a coarser mesh of k-points changes the gradient by 8%.", "By Löwdin's projections in the DFT code, Au2's d orbitals hold 9.78 electrons, and dxy + dx²−y² − (dxz + dyz)/2 − dz² is 0.00, with z along the axis of Vzz; Au3's d orbitals hold 9.77 electrons, and dxy + dx²−y² − (dxz + dyz)/2 − dz² is +0.01, with z along the axis of Vzz; Au4's d orbitals hold 9.78 electrons, and dxy + dx²−y² − (dxz + dyz)/2 − dz² is 0.00, with z along the axis of Vzz. These counts move charge from anions to cations, so they compare only between sites with like neighbours, and to about 0.03 electron. A positive imbalance makes Vzz more positive, but uneven p orbitals, which aren't counted, often outweigh it.", "The gradient at Au1, Au2, Au3 and Au4 is less sure than the known error says. Those of linear gold(I) were 11 to 38% too small, and those of square-planar gold(III) up to 1.9 mm/s off, most of all where the measured one is near zero.", "At Ca, Mg1, Mg2 and Mg3, a coarser mesh of k-points may change the gradient by up to a quarter, or by 0.04 × 10²¹ V/m² where it is small.", "Where the asymmetry is near 1, Vzz's sign and axis say little."]}, "run_times": {"this_property": ["r²SCAN single point with electric field gradients (14 atoms, 800 k-points): 2.1 min on 4 vCPUs (Intel Xeon).", "r²SCAN single point with electric field gradients on a coarser k-mesh as a check (14 atoms, 320 k-points): 27 s on 4 vCPUs (AMD EPYC).", "r²SCAN single point (14 atoms, 320 k-points): 38 s on 16 vCPUs (AMD EPYC).", "Together these used 20 vCPU-minutes."]}}